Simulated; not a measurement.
{"formula": "Cs2Cu(SeO4)2", "space_group": "P-1", "property": "magnetic ground state among collinear orders", "method": {"name": "r²SCAN+U (U = 3 eV on Cu)", "program": "dft", "known_error": "It can choose the wrong order, or give one to a crystal that really has none, and on three antiferromagnets of divalent Cu in our tests, r²SCAN with a U made the strongest coupling 1.3 to 1.9 times the measured one. Its competing phases and elements may have used any of our builds. Put on one zero, their energies agreed within 0.13 meV per atom in nine of ten, but about one magnetic run in fifty ended in another state."}, "notes": ["The moments are spins alone, and a site's is that within a sphere whose radius is about 0.4 of its atom's shortest bond.", "A label such as O1 counts that element's sites, in the structure's order.", "In our tests on ten oxides and oxychlorides of divalent Cu, the gap in r²SCAN with a U missed measured ones by 0.4 eV on average, and was from 1.0 too narrow to 0.4 too wide."], "caution": "Some of these results are doubtful; see the notes after them.", "values": {"magnetic_order": "antiferromagnetic", "kind_of_order_is_decided_in_this_method": true, "net_moment_μB_per_formula_unit": 0.0, "site_moments_μB": {"Cu": [0.7, -0.7], "O1": [0.06, -0.06], "O3": [0.05, -0.05]}, "list_of_orders": [{"order": "the ground state's order (spins opposed in all of the Cu–Cu pairs at 4.99 Å, all at 7.74 Å and none at 7.77 Å)", "energy_meV_per_magnetic_atom": -1.0}, {"order": "spins opposed in all of the Cu–Cu pairs at 4.99 Å, none at 7.74 Å and all at 7.77 Å", "energy_meV_per_magnetic_atom": -1.0}, {"order": "spins opposed in all of the Cu–Cu pairs at 4.99 Å, all at 7.74 Å and all at 7.77 Å", "energy_meV_per_magnetic_atom": -1.0}, {"order": "spins opposed in all of the Cu–Cu pairs at 4.99 Å, none at 7.74 Å and none at 7.77 Å", "energy_meV_per_magnetic_atom": -1.0}, {"order": "parallel spins", "energy_meV_per_magnetic_atom": 0}]}, "structure": {"cell": {"a": 4.994, "b": 7.964, "c": 7.775, "alpha": 73.24, "beta": 77.82, "gamma": 68.99}, "sites": [["Cs", "2i", 0.3542, 0.3275, 0.2943], ["Cu", "1a", 0, 0, 0], ["Se", "2i", 0.4115, 0.2242, 0.8096], ["O", "2i", 0.2034, 0.1658, 1.0018], ["O", "2i", 0.2666, 0.4395, 0.7088], ["O", "2i", 0.2848, 0.7828, 0.1239], ["O", "2i", 0.463, 0.0846, 0.6803]], "relaxed_in": "r²SCAN+U (U = 3 eV on Cu)", "starting_structure": "a guess, made by putting other elements into another crystal's structure, and relaxing or resizing it with learned potentials"}, "ground_state": {"method": "r²SCAN+U", "program": "dft", "energy_above_hull_meV_per_atom": 0}, "notes_on_the_results": {"notes": ["By their coarse meshes of k-points, the list's energies can be several meV off.", "Spins are opposed in all of the Cu–Cu pairs at 4.99 Å. The spins form alternating (100) layers, 4.6 Å apart.", "This is the lowest state found from 13 collinear starts. The list's distances and energies, per Cu, are from rougher runs with fewer k-points, on the structure relaxed from parallel spins. With the full k-points, and relaxed only where that promised a gain, this state lies 1.0 meV per Cu below parallel spins. Relaxing this order promised next to no gain, so its structure is the one to which the parallel start relaxed. The list leaves out further states, from 0.0 up.", "The electrons with a U may settle in several states, and this is the lowest that a search found in this cell."]}}